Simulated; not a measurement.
{"formula": "Sr3MgGeN4", "space_group": "Pnna", "property": "lattice thermal conductivity", "of": {"temperature_K": 300}, "method": {"name": "the phonons' Boltzmann equation with three-phonon, four-phonon and isotope scattering, and wave-like tunnelling between branches, on forces from r²SCAN", "program": "The DFT code, phono3py 4.13 and FourPhonon 1.3, with our own scripts for the force constants", "known_error": "In our test of r²SCAN near 300 K on 44 crystals that are bonded in three dimensions, it lay typically 13% above single crystals' measured values and 50% above polycrystals', and one in ten was off by a factor of 2."}, "notes": ["The conductivity is a mean over directions, for the perfect lattice as it is at 0 K, whether or not that survives to this temperature.", "The force constants were fitted to the forces in 40 randomly displaced supercells, with Born charges found by perturbation theory with r²SCAN.", "The strongest bonds set the cubic forces' share, which says little of a loosely held atom.", "The carriers' medians are weighted by the heat that each mode carries, and that of the free path needn't be the product of the other two. These medians follow whichever modes still carry the heat, so more scattering can raise them.", "Branches are counted from the lowest at each wavevector.", "The phonons' mesh has 175 wavevectors, and a listed mode's share of the heat is that of all its equivalent wavevectors together. The modes nearest Γ also stand for the longer waves that the mesh misses, so their shares, and those of the lowest frequencies, depend on the mesh.", "Tunnelling between branches is in the conductivity, and is left out of the shares of the heat and of the medians.", "An element's sites are numbered in the order in which the structure lists them.", "Wavevectors q are in the reciprocal axes of the conventional cell.", "The remaining notes are on the crystal's structure and ground state.", "The gap in r²SCAN is typically 20 to 30% too narrow, by our tests."], "structure": {"cell": {"a": 5.94, "b": 10.328, "c": 9.613}, "sites": [["Sr", "4c", 0.25, 0, 0.0925], ["Sr", "8e", 0.1127, 0.1532, 0.4094], ["Mg", "4d", 0.6576, 0.25, 0.25], ["Ge", "4c", 0.25, 0, 0.7681], ["N", "8e", 0.0152, 0.0839, 0.6641], ["N", "8e", 0.1175, 0.6364, 0.6284]], "relaxed_in": "r²SCAN", "starting_structure": "a measured one from the Crystallography Open Database"}, "values": {"conductivity_W_per_m_K": 3.7, "conductivity_by_axis_W_per_m_K": {"a": 4.0, "b": 4.1, "c": 3.2}, "isotopically_pure_conductivity_W_per_m_K": 3.8, "conductivity_in_100_nm_grains_W_per_m_K": 2.6, "conductivity_by_axis_within_one_100_nm_grain_W_per_m_K": {"a": 2.6, "b": 3.0, "c": 2.2}, "frequency_below_which_heat_is_carried_in_100_nm_grains_cm-1": {"50%": 63, "90%": 252}, "percent_of_heat_by_the_lowest_three_branches_in_100_nm_grains": 47, "lattice_thermal_diffusivity_mm2_per_s": 1.8, "isochoric_heat_capacity_MJ_per_m3_K": 2.06, "heat_carriers": {"median_free_path_nm": 41, "median_speed_km_per_s": 2.8, "median_lifetime_ps": 13, "percent_of_heat_capacity_that_carries_half_the_heat": 0.56}, "frequency_below_which_heat_is_carried_cm-1": {"50%": 52, "90%": 177}, "percent_of_heat_by_frequency_cm-1": {"0 to 50": 49, "50 to 100": 32, "100 to 150": 7, "150 to 200": 4, "200 to 250": 2, "250 to 300": 1, "300 to 350": 0, "350 to 400": 2, "over 400": 3}, "percent_of_heat_by_branch": {"1": 21, "2": 22, "3": 13, "4": 15, "5": 1, "6": 2, "7 to 108": 26}, "modes_that_carry_the_most_heat": [{"branch": 4, "at": "q = (1/7, 0, 0)", "equivalent_wavevectors": 2, "frequency_cm-1": 48, "speed_km_per_s": 5.9, "lifetime_ps": 27, "percent_of_heat": 4.8}, {"branch": 3, "at": "q = (0, 0, 1/5)", "equivalent_wavevectors": 2, "frequency_cm-1": 37, "speed_km_per_s": 5.2, "lifetime_ps": 26, "percent_of_heat": 2.9}, {"branch": 4, "at": "q = (1/7, 0, 1/5)", "equivalent_wavevectors": 4, "frequency_cm-1": 59, "speed_km_per_s": 5.2, "lifetime_ps": 13, "percent_of_heat": 2.9}, {"branch": 4, "at": "q = (1/7, 1/5, 0)", "equivalent_wavevectors": 4, "frequency_cm-1": 56, "speed_km_per_s": 4.9, "lifetime_ps": 15, "percent_of_heat": 2.8}, {"branch": 3, "at": "q = (0, 1/5, 0)", "equivalent_wavevectors": 2, "frequency_cm-1": 39, "speed_km_per_s": 5.8, "lifetime_ps": 21, "percent_of_heat": 2.7}, {"branch": 2, "at": "q = (1/7, 1/5, 1/5)", "equivalent_wavevectors": 8, "frequency_cm-1": 43, "speed_km_per_s": 3.4, "lifetime_ps": 17, "percent_of_heat": 2.7}, {"branch": 2, "at": "q = (0, 1/5, 0)", "equivalent_wavevectors": 2, "frequency_cm-1": 19, "speed_km_per_s": 2.9, "lifetime_ps": 76, "percent_of_heat": 2.5}, {"branch": 3, "at": "q = (0, 1/5, 1/5)", "equivalent_wavevectors": 4, "frequency_cm-1": 46, "speed_km_per_s": 4.7, "lifetime_ps": 16, "percent_of_heat": 2.5}], "heat_capacity_weighted_anharmonic_linewidth_percent_of_frequency": 1.9, "cubic_forces_at_classical_thermal_displacements_percent_of_harmonic": 15, "four_phonon_percent_of_heat_carrying_phonons_scattering": 4, "tunnelling_percent_of_conductivity": 10}, "ground_state": {"method": "r²SCAN", "program": "dft", "energy_above_hull_meV_per_atom": 0, "magnetic_order": "none"}, "notes_on_the_results": {"notes": ["The conductivity would be 4% higher without four-phonon scattering, and unchanged in the relaxation-time approximation.", "Our own correction for the longest sound waves, which phono3py's mesh samples poorly, gives 16% of the conductivity.", "The grains' walls are taken to scatter every phonon. The conductivity in grains includes 0.36 W/(m K) of tunnelling, which was calculated again with the walls' scattering added to the modes' widths. The values by axis within one grain include tunnelling.", "Tunnelling isn't calculated again for the mean values without four-phonon scattering and with one isotope of each element, but is held at 0.36 W/(m K).", "By the fitted force constants, the lowest optical mode at Γ is 40 cm⁻¹, with 74% of its kinetic energy on Sr (52% on Sr2 and 21% on Sr1) and 12% on Ge; and the lowest mode of the waves that double the cell, at q = (0, 0, 1/2), is 37 cm⁻¹, moving the atoms mostly along b, with 67% of its kinetic energy on Sr (45% on Sr2 and 22% on Sr1), 16% on Ge and 12% on N. Under 40 cm⁻¹ the fit can be off by tens of cm⁻¹, and can hide a weak instability. A mode can be low because its atoms are heavy, so these shares needn't show which atom is held most loosely.", "A separate calculation of its harmonic spectrum, by frozen waves, found no imaginary mode at its own wavevectors."]}, "run_times": {"this_property": ["Drawing of randomly displaced supercells: 2 s on 4 vCPUs (Intel Xeon).", "r²SCAN single point, 44 runs: from 25 s (144 atoms, 4 k-points) to 2.4 min (180 atoms, 9 k-points) on 16 vCPUs (AMD EPYC), summing to 35 min.", "r²SCAN DFPT permittivity and Born charges with their ground state (36 atoms, 24 k-points, further k-points of its own for the field's response): 1.9 min on 16 vCPUs (AMD EPYC).", "phono3py and FourPhonon, phonon Boltzmann transport with three-phonon scattering and randomly sampled four-phonon processes, after a fit of force constants to given forces (36 atoms, 175 three-phonon q-points): 12 min on 16 vCPUs (AMD EPYC).", "Together these used 13 vCPU-hours."]}}